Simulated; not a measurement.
{"formula": "RuSi", "space_group": "Immm", "property": "surface energy and work function", "of": {"face": "(0 0 1)", "termination": "Ru, with 2 Si at 1.52 Å beneath it as cut"}, "method": {"name": "r²SCAN on a slab", "program": "dft", "known_error": "In our r²SCAN tests, work functions were 0.2 eV too low on average and up to 0.7 (37 faces of 16 crystals), and five elements' mean surface energies within 21% of measurement; compounds' are untested."}, "notes": ["The surface stress is rough: in our test on one face of a metal, it went from 0.8 to 1.9 N/m with the mesh and the thickness.", "The cut breaks 27.3 Ru–Ru (2.95 Å) and 27.3 Ru–Si (2.43 Å) bonds per nm², for the two new faces together.", "The slab is bare and stoichiometric. A learned potential (PET-OMat) chose its cut and starting positions, from which r²SCAN relaxed it. A reconstruction may have been missed, and no other thickness was tried."], "structure": {"cell": {"a": 2.939, "b": 4.988, "c": 7.247}, "sites": [["Ru", "4i", 0, 0, 0.2909], ["Si", "4g", 0, 0.2436, 0]], "relaxed_in": "r²SCAN", "starting_structure": "a calculated one from the Alexandria database", "slab": {"atoms": 16, "thickness_A": 14.5, "surface_cell": {"a": 2.94, "b": 4.99, "gamma": 90.0}}}, "values": {"surface_energy_J_per_m2": 2.75, "work_function_eV": 3.75, "tensile_surface_stress_averaged_over_directions_N_per_m": -0.4, "outer_atoms_move_out_from_slab_middle_A": {"Ru": -0.22}}, "ground_state": {"method": "r²SCAN", "program": "dft", "energy_above_hull_meV_per_atom": 45, "magnetic_order": "none"}, "notes_on_the_results": {"notes": ["The remaining notes are on the crystal's structure and ground state.", "The crystal lies 45 meV per atom above another structure of this formula, one from the Materials Project in space group P2_13."]}, "run_times": {"this_property": ["The learned potential PET-OMat, first guess at the structure, which DFT may not use (4 atoms): 8 s on 4 vCPUs (AMD EPYC).", "The learned potential PET-OMat, screening and relaxations of candidate slabs, 3 runs (at most 112 atoms): from 24 s (1 face) to 1.7 min (13 faces) on 16 vCPUs (AMD EPYC), summing to 2.6 min.", "r²SCAN relaxation in a fixed cell, 3 runs (cell with vacuum): from 14 s (16 atoms, 104 k-points, 4 steps) to 23 s (24 atoms, 64 k-points, 4 steps) on 16 vCPUs (AMD EPYC), summing to 60 s.", "r²SCAN single point, 3 runs (cell with vacuum): from 18 s (16 atoms, 209 k-points) to 25 s (24 atoms, 144 k-points) on 16 vCPUs (AMD EPYC), summing to 67 s.", "r²SCAN single point, 3 runs (4 atoms): from 30 s (3,744 k-points) to 85 s (5,776 k-points) on 4 vCPUs (AMD EPYC), summing to 2.6 min.", "Together these used 86 vCPU-minutes.", "These runs were for 3 cuts of its faces together."]}}